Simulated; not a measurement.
{"formula": "HfNCl", "space_group": "R-3m", "property": "lattice thermal conductivity", "of": {"temperature_K": 600}, "method": {"name": "the phonons' Boltzmann equation with three-phonon, four-phonon and isotope scattering, and wave-like tunnelling between branches, on forces from r²SCAN+rVV10", "program": "The DFT code, phono3py 4.13 and FourPhonon 1.3, with our own scripts for the force constants", "known_error": "In our test of r²SCAN+rVV10 near 300 K on 14 crystals of layers or chains, and none of molecules, it was typically a factor of 1.4 from the measured value, and mostly too high."}, "notes": ["The crystal is taken as perfectly ordered, and any mixing of its elements on one kind of site, as in a solid solution, would usually lower the conductivity, and greatly if their masses differ widely.", "The conductivity is a mean over directions, for the perfect lattice as it is at 0 K, whether or not that survives to this temperature.", "The force constants were fitted to the forces in 124 randomly displaced supercells, with Born charges found by perturbation theory with r²SCAN.", "Across weak bonds the value is the least sure: in three layered crystals, other random supercells moved it by 11 to 24%, and the ratio of the best direction to the worst by up to 37%.", "The strongest bonds set the cubic forces' share, which says little of a loosely held atom.", "The carriers' medians are weighted by the heat that each mode carries, and that of the free path needn't be the product of the other two. These medians follow whichever modes still carry the heat, so more scattering can raise them.", "The carriers' speed along a direction is only its part that way, and the figures that name no direction are of the mean.", "Branches are counted from the lowest at each wavevector.", "The phonons' mesh has 2,025 wavevectors, and a listed mode's share of the heat is that of all its equivalent wavevectors together. The modes nearest Γ also stand for the longer waves that the mesh misses, so their shares, and those of the lowest frequencies, depend on the mesh.", "Tunnelling between branches is in the conductivity, and is left out of the shares of the heat and of the medians.", "The grains' walls are taken to scatter every phonon. The values by axis within one grain include tunnelling.", "Wavevectors q are in the reciprocal axes of the conventional cell.", "The values leave out spin–orbit coupling.", "The remaining notes are on the crystal's structure and ground state.", "The gap in r²SCAN+rVV10 is typically 20 to 30% too narrow, by our tests."], "caution": "Some of these results are doubtful; see the notes after them.", "values": {"conductivity_W_per_m_K": 5.9, "conductivity_by_axis_W_per_m_K": {"a": 8.5, "b": 8.5, "c": 0.78}, "isotopically_pure_conductivity_W_per_m_K": 6.0, "conductivity_in_100_nm_grains_W_per_m_K": 4.5, "conductivity_by_axis_within_one_100_nm_grain_W_per_m_K": {"a": 6.6, "b": 6.6, "c": 0.38}, "frequency_below_which_heat_is_carried_in_100_nm_grains_cm-1": {"50%": 94, "90%": 203}, "percent_of_heat_by_the_lowest_three_branches_in_100_nm_grains": 68, "lattice_thermal_diffusivity_mm2_per_s": 2.6, "isochoric_heat_capacity_MJ_per_m3_K": 2.3, "heat_carriers": {"median_free_path_nm": 15, "median_speed_km_per_s": 2.6, "median_lifetime_ps": 5.6, "percent_of_heat_capacity_that_carries_half_the_heat": 2.9}, "heat_carriers_along_the_best_direction": {"median_speed_km_per_s": 2.3, "median_lifetime_ps": 5.4, "percent_of_heat_capacity_that_carries_half_the_heat": 2.1}, "heat_carriers_along_the_worst_direction": {"median_speed_km_per_s": 1.5, "median_lifetime_ps": 75, "percent_of_heat_capacity_that_carries_half_the_heat": 0.02}, "frequency_below_which_heat_is_carried_cm-1": {"50%": 72, "90%": 182}, "percent_of_heat_by_frequency_cm-1": {"0 to 50": 36, "50 to 100": 24, "100 to 150": 22, "150 to 200": 10, "200 to 250": 2, "250 to 300": 0, "300 to 350": 0, "350 to 400": 0, "400 to 450": 0, "450 to 500": 1, "over 500": 5}, "percent_of_heat_by_branch": {"1": 19, "2": 23, "3": 33, "4": 8, "5": 4, "6": 1, "7 to 18": 13}, "modes_that_carry_the_most_heat": [{"branch": 3, "at": "q = (1/15, 0, 0)", "equivalent_wavevectors": 6, "frequency_cm-1": 37, "speed_km_per_s": 5.0, "lifetime_ps": 31, "percent_of_heat": 3.5}, {"branch": 3, "at": "q = (0, 1/15, 1/3)", "equivalent_wavevectors": 6, "frequency_cm-1": 37, "speed_km_per_s": 5.0, "lifetime_ps": 34, "percent_of_heat": 3.1}, {"branch": 3, "at": "q = (1/15, 0, 1/3)", "equivalent_wavevectors": 6, "frequency_cm-1": 37, "speed_km_per_s": 4.9, "lifetime_ps": 26, "percent_of_heat": 2.3}, {"branch": 3, "at": "q = (0, 1/15, 2/3)", "equivalent_wavevectors": 6, "frequency_cm-1": 38, "speed_km_per_s": 4.8, "lifetime_ps": 31, "percent_of_heat": 2.0}, {"branch": 3, "at": "q = (0, 0, 1/3)", "equivalent_wavevectors": 2, "frequency_cm-1": 10, "speed_km_per_s": 2.4, "lifetime_ps": 460, "percent_of_heat": 1.9}, {"branch": 3, "at": "q = (1/15, 0, 2/3)", "equivalent_wavevectors": 6, "frequency_cm-1": 37, "speed_km_per_s": 4.8, "lifetime_ps": 21, "percent_of_heat": 1.3}, {"branch": 3, "at": "q = (0, 1/15, 4/3)", "equivalent_wavevectors": 6, "frequency_cm-1": 39, "speed_km_per_s": 4.6, "lifetime_ps": 21, "percent_of_heat": 1.1}, {"branch": 3, "at": "q = (1/15, 0, 4/3)", "equivalent_wavevectors": 6, "frequency_cm-1": 39, "speed_km_per_s": 4.6, "lifetime_ps": 19, "percent_of_heat": 1.0}], "heat_capacity_weighted_anharmonic_linewidth_percent_of_frequency": 2.0, "cubic_forces_at_classical_thermal_displacements_percent_of_harmonic": 17, "four_phonon_percent_of_heat_carrying_phonons_scattering": 10, "tunnelling_percent_of_conductivity": 2}, "structure": {"cell": {"a": 3.565, "c": 27.67}, "sites": [["Hf", "6c", 0, 0, 0.1196], ["N", "6c", 0, 0, 0.1976], ["Cl", "6c", 0, 0, 0.3878]], "relaxed_in": "r²SCAN+rVV10", "starting_structure": "a calculated one from the Materials Project"}, "ground_state": {"method": "r²SCAN+rVV10", "program": "dft", "energy_above_hull_meV_per_atom": 0, "magnetic_order": "none"}, "notes_on_the_results": {"notes": ["The conductivity would be 14% higher without four-phonon scattering, and 4% lower in the relaxation-time approximation.", "Our own correction for the longest sound waves, which phono3py's mesh samples poorly, gives 6% of the conductivity.", "By the fitted force constants, the lowest optical mode at Γ is 109 cm⁻¹, moving the atoms mostly perpendicular to c, with 72% of its kinetic energy on Hf and 26% on Cl; and the lowest mode of the waves that double the cell, at q = (0, 0, 3/2), is 14 cm⁻¹, moving the atoms mostly perpendicular to c, with 80% of its kinetic energy on Hf and 14% on Cl. Under 40 cm⁻¹ the fit can be off by tens of cm⁻¹, and can hide a weak instability. A mode can be low because its atoms are heavy, so these shares needn't show which atom is held most loosely.", "A separate calculation of its harmonic spectrum, by frozen waves, found no imaginary mode at its own wavevectors."]}, "run_times": {"this_property": ["Drawing of randomly displaced supercells: 1 s on 4 vCPUs (Intel Xeon).", "r²SCAN+rVV10 single point, 128 runs: from 8 s (18 atoms, 2×2×2 k-mesh) to 28 s (30 atoms, 12 k-points) on 4 vCPUs (AMD EPYC), summing to 33 min.", "r²SCAN DFPT permittivity and Born charges with their ground state (6 atoms, 169 k-points, further k-points of its own for the field's response): 24 s on 4 vCPUs (AMD EPYC).", "phono3py and FourPhonon, phonon Boltzmann transport with three-phonon scattering and randomly sampled four-phonon processes, after a fit of force constants to given forces (6 atoms, 2,025 three-phonon q-points): 3.4 min on 16 vCPUs (AMD EPYC).", "Together these used 3.1 vCPU-hours."]}}